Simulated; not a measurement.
{"formula": "SrBi2TiO6", "space_group": "R3", "property": "orbital make-up of the electronic states", "method": {"name": "r²SCAN, with Löwdin's projections of the states", "program": "our DFT code", "known_error": "In our tests on 61 crystals, our DFT code and VASP agreed within 0.05 eV on a centre and 1 point on a share nine times in ten, but another choice of orbitals often changes a share by 10 to 60% of itself, and typically moves a centre by 0.1 eV, or by 0.3 for an early metal's d and 0.7 for a metal's p."}, "notes": ["Our DFT code projects the states on free atoms' orbitals, made orthogonal by Löwdin's method, and our own script averages over energy, so counts and shares are approximate.", "A shell's centre is the mean energy of the middle 80% of its filled states, over all its element's atoms, and its marks are the means around their 10% and 90% points. Its count includes its share of the bonds, so a formally empty shell has one too.", "What a shell has below the lowest energy that is counted, as in the 2s bands of N, O and F, is left out, so its count can be short.", "Energies are from the valence-band top, and states are counted down to −12 eV, or −17 for Bi 6s. A shell may have gaps between its marks, so its centre is a mean and needn't be a level. Weight in a distant band can pull a mark far out, and the centre too.", "The shares of the highest filled and the lowest empty state are means over any states that are degenerate with them. Those within 0.3 eV can differ, since a flatter band nearby can outweigh that state.", "The rest of the states lies in shells that aren't named, such as most elements' outer s, or in no orbital, as between the atoms. Most metals' empty p shells aren't projected on, so their neighbours' counts and shares take in part of that weight.", "The empty d shell of Sr is projected on for the shares, and not for the counts.", "The d shell of Sr is wide enough to take in part of the neighbours' states, so its weight in the filled states can be too high.", "These states are calculated without spin–orbit coupling, which would split Bi 6p.", "The remaining notes are on the crystal's structure and ground state.", "With spin–orbit coupling a gap in r²SCAN is usually too narrow, so it needn't be nearer the real one than the gap without."], "values": {"filled_shells": {"Bi 6s": {"electrons_per_atom": 1.7, "centre_eV": -8.43, "lower_mark_eV": -10.1, "upper_mark_eV": -0.9}, "Bi 6p": {"electrons_per_atom": 1.4, "centre_eV": -3.68, "lower_mark_eV": -4.7, "upper_mark_eV": -1.7}, "Ti 3d": {"electrons_per_atom": 2.0, "centre_eV": -3.04, "lower_mark_eV": -4.5, "upper_mark_eV": -1.5}, "O 2p": {"electrons_per_atom": 5.0, "centre_eV": -2.46, "lower_mark_eV": -4.4, "upper_mark_eV": -0.9}}, "shares_within_0.3_eV_of_the_valence_band_top_percent": {"O 2p": 78, "Bi 6s": 15, "Bi 6p": 2, "Ti 3d": 2, "Sr 4d": 1, "the rest": 3}, "shares_within_0.3_eV_of_the_conduction_band_bottom_percent": {"Ti 3d": 62, "Bi 6p": 20, "O 2p": 10, "Sr 4d": 2, "the rest": 6}, "shares_of_the_highest_filled_state_percent": {"O 2p": 79, "Bi 6s": 16, "Ti 3d": 1, "Bi 6p": 1, "Sr 4d": 1, "the rest": 2}, "shares_of_the_lowest_empty_state_percent": {"Ti 3d": 62, "Bi 6p": 22, "O 2p": 9, "Sr 4d": 1, "the rest": 6}}, "structure": {"cell": {"a": 5.907, "c": 14.801}, "sites": [["Sr", "3a", 0, 0, 0], ["Bi", "3a", 0, 0, 0.2251], ["Bi", "3a", 0, 0, 0.7203], ["Ti", "3a", 0, 0, 0.5098], ["O", "9b", 0.0791, 0.6718, 0.2797], ["O", "9b", 0.0882, 0.3498, 0.1209]], "relaxed_in": "r²SCAN", "starting_structure": "a calculated one from the Alexandria database"}, "ground_state": {"method": "r²SCAN", "program": "our DFT code", "energy_above_hull_meV_per_atom": 130, "magnetic_order": "none"}, "notes_on_the_results": {"notes": ["The remaining notes are on the crystal's structure and ground state.", "Without spin–orbit coupling, a wide gap in r²SCAN of an oxide of Bi is typically within about 10% of the measured edge of absorption."]}, "run_times": {"this_property": ["Our DFT code, r²SCAN single point with density of states, 2 runs (10 atoms, 5×5×5 k-mesh, 12×12×12 k-mesh for the density of states): 23 to 31 s each on 16 vCPUs (AMD EPYC).", "Of these, the runs added for the analysis of the shells (methods run: r²SCAN) used 8.3 vCPU-minutes.", "Of these, the runs added for the analysis of the band edges (methods run: r²SCAN) used 6.1 vCPU-minutes.", "A calculation may also rest on runs that weren't added for it."]}}